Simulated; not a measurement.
{"formula": "Li3Pu3SnS8", "space_group": "R-3m", "property": "electric field gradients and quadrupole couplings", "method": {"name": "r²SCAN", "program": "dft", "known_error": "In our tests on 74 crystals, none a known magnet or with a U, 83 quadrupole couplings lay typically 10% from the measured ones, but small ones can be far off, and in four salts with nearly degenerate d orbitals Fe's Mössbauer splittings were mostly 1.6 to 3 times too large."}, "notes": ["The gradients are for atoms at rest. Vzz is the tensor's principal value of largest size. A coupling is the size of eQVzz/h, for the isotope's tabulated quadrupole moment Q (Stone, IAEA, INDC(NDS)-0833, 2021). A site's number counts its element's sites in the structure's order.", "Spin–orbit coupling is left out, which can move the gradients at and beside Pu and Sn. In our tests it moved some heavy elements' by next to nothing, and Bi's in Bi₂Se₃ by over half.", "The gradients are those of the magnetic state, whose order, uneven filling of the orbitals or slight distortion can give a site a gradient or an asymmetry that the structure's symmetry forbids. Where it makes a site's atoms differ, the largest is given. An NQR line leaves out the hyperfine field of that order, which would split it.", "The remaining notes are on the crystal's structure and ground state.", "A partly filled 5f shell has several states in r²SCAN, and a calculation can end in one that is up to 0.1 eV per atom above the lowest, with another gap and another ranking of the magnetic orders.", "r²SCAN puts the filled 5f levels of plutonium too high and the empty ones too low, which can close a gap, and then makes its magnetic order unreliable.", "r²SCAN can give a metal moments that are too large, or that the real one lacks, and can choose the wrong order."], "caution": "Some of these results are doubtful; see the notes after them.", "structure": {"cell": {"a": 7.966, "c": 18.332}, "sites": [["Li", "9d", 0.5, 0, 0.5], ["Pu", "9e", 0.5, 0, 0], ["Sn", "3a", 0, 0, 0], ["S", "6c", 0, 0, 0.2494], ["S", "18h", 0.1548, 0.8452, 0.0807]], "relaxed_in": "r²SCAN", "starting_structure": "a calculated one from the Alexandria database"}, "values": {"sites": {"Li": {"Vzz_1e21_V_per_m2": 0.03}, "Pu": {"Vzz_1e21_V_per_m2": null}, "Sn": {"Vzz_1e21_V_per_m2": -1.61, "asymmetry": 0.0}, "S1": {"Vzz_1e21_V_per_m2": -0.43, "asymmetry": 0.0, "isotope": "33S", "quadrupole_coupling_size_MHz": 0.724, "highest_NQR_line_MHz": 0.362}, "S2": {"Vzz_1e21_V_per_m2": 7.34, "asymmetry": 0.03, "isotope": "33S", "quadrupole_coupling_size_MHz": 12.3, "highest_NQR_line_MHz": 6.16}}}, "ground_state": {"method": "r²SCAN", "program": "dft", "energy_above_hull_meV_per_atom": 37, "magnetic_order": "ferromagnetic", "kind_of_order_is_decided_in_this_method": false}, "notes_on_the_results": {"notes": ["In 10²¹ V/m², Vzz comes out as −15.0 (asymmetry 0.31) at Pu. That isn't given as a value, since the f shell may be partly filled, and this calculation can't be relied on for which of its orbitals are filled.", "At Sn, S1 and S2, a coarser mesh of k-points may change the gradient by up to a quarter, or by 0.04 × 10²¹ V/m² where it is small.", "At Li the asymmetry comes out as 0.40, with Vzz at 69° to its shortest bond (to S), and 7Li's coupling and highest NQR line as 0.029 and 0.015 MHz. Only Vzz is given as a value, and it shows only that the gradient is near zero, since in a metal so small a one may be mostly the k-mesh's noise.", "The remaining notes are on the crystal's structure and ground state.", "The ground state's moments on plutonium are the spins alone, without the orbital moments that spin–orbit coupling brings. The real moments on plutonium, and their order, may be quite different, or they may vanish.", "The magnetic order is undecided, since the lowest states are too close to rank with confidence.", "Spin–orbit coupling takes the ground state's density of states at the Fermi level from 0.22 to 0.27 per eV per atom."]}, "run_times": {"this_property": ["r²SCAN single point with electric field gradients, 2 runs (15 atoms, spin-polarised): 74 s (676 k-points) and 88 s (7×7×7 k-mesh) on 16 vCPUs (Intel Xeon)."]}}